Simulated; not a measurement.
{"formula": "NaYAs2O7", "space_group": "C2", "property": "Bader charges", "method": {"name": "r²SCAN, with Bader's analysis of the density", "program": "our DFT code", "known_error": "In our tests on over 100 crystals, our DFT code's and VASP's mean charges of an element differed by 0.01 e in the median, and by about 0.3 e at most, in perchlorates, where our DFT code's match a calculation with all the electrons."}, "notes": ["A Bader charge is not an oxidation state: in a salt it's usually smaller, and in an alloy it also counts how the atoms share the space.", "Our own script averages the atoms' charges, and gives any maximum of the density on a bond between two like atoms of a non-metal or metalloid to those atoms.", "The remaining notes are on the crystal's structure and ground state.", "The gap in r²SCAN is typically 20 to 30% too narrow, by our tests."], "values": {"mean_charges_e": {"Na": 0.9, "Y": 2.34, "As": 2.87, "O": -1.28}, "mean_basin_volumes_Å3": {"Na": 9.1, "Y": 12.7, "As": 7.7, "O": 17.3}}, "structure": {"cell": {"a": 7.121, "b": 9.165, "c": 4.966, "beta": 102.15}, "sites": [["Na", "2a", 0, 0, 0], ["Y", "2a", 0, 0.6153, 0], ["As", "4c", 0.2125, 0.2879, 0.4149], ["O", "2b", 0, 0.2235, 0.5], ["O", "4c", 0.1287, 0.7994, 0.2869], ["O", "4c", 0.179, 0.4473, 0.2518], ["O", "4c", 0.2466, 0.6521, 0.79]], "relaxed_in": "r²SCAN", "starting_structure": "a calculated one from the Open Quantum Materials Database"}, "ground_state": {"method": "r²SCAN", "program": "our DFT code", "energy_above_hull_meV_per_atom": 18, "magnetic_order": "none"}, "run_times": {"this_property": ["Our DFT code, r²SCAN single point with Bader charges (11 atoms, 256 k-points): 25 s on 4 vCPUs (Intel Xeon)."]}}